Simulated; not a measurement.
{"formula": "Ba3FeS5", "space_group": "Pnma", "property": "relaxed structure and formation energy", "method": {"name": "r²SCAN+rVV10", "program": "dft", "known_error": "On compounds with a large volume per atom in our tests, it missed measured formation enthalpies by 0.06 eV per atom and volumes by 1.7% on average. Its competing phases and elements may have used one too. Put on one zero, their energies agreed within 0.13 meV per atom in nine of ten, but about one magnetic run in fifty ended in another state."}, "notes": ["A learned potential took the relaxation's first steps, and DFT finished it. No distortion of lower symmetry was looked for, except any that an order of spins or orbitals brings, so the crystal may be unstable against one.", "The hull is built from a list of measured and predicted phases of these elements, in the same method. Most of those were relaxed by a learned potential and then loosely by DFT, which in a few left the potential's cell as it was.", "In our tests the cohesive energies of 22 transition metals missed by 0.4 eV per atom on average, and a compound carries its elements' errors in proportion.", "The states at the Fermi level are averaged over about 0.1 eV.", "A label such as Ba1 counts that element's sites, in the structure's order.", "The formation energy is relative to bcc Ba, ferromagnetic bcc Fe and orthorhombic S₈.", "Without a U, r²SCAN+rVV10 can turn an insulating sulfide or selenide with moments into a metal, as r²SCAN did GaV₄S₈ in our tests, though most such metals had no gap in HSE06 either.", "r²SCAN+rVV10 can give a metal moments that are too large, or that the real one lacks, and can choose the wrong order."], "caution": "Some of these results are doubtful; see the notes after them.", "values": {"formation_energy_eV_per_atom": -1.816, "energy_above_hull_meV_per_atom": 16, "cohesive_energy_eV_per_atom": 4.81, "band_gap_eV": 0.0, "states_at_fermi_level_per_eV_per_atom": 0.24, "unenhanced_sommerfeld_coefficient_mJ_per_K2_per_mol_of_atoms": 0.57, "density_g_per_cm3": 4.34, "volume_Å3_per_atom": 26.73, "magnetic_order": "ferromagnetic", "kind_of_order_is_decided_in_this_method": true, "net_moment_μB_per_formula_unit": 4.0, "dimensions_of_bonding": 3, "is_polar": false, "nearest_neighbours_Å": {"Fe–S": 2.17, "Ba–S": 3.06}, "neighbours": {"Ba1": "8 S at 3.06 to 3.40 Å [BaS₈ triangular dodecahedron]", "Ba2": "9 S at 3.21 to 3.71 Å and 1 Fe at 3.62 Å", "Fe": "4 S (1 at 2.17, 2 at 2.18 and 1 at 2.20 Å) [FeS₄ tetrahedron, angles 106 to 119°]", "S1, S3 and S4": "1 Fe at 2.17 to 2.20 Å and 5 Ba at 3.06 to 3.71 Å", "S2": "6 Ba at 3.15 to 3.40 Å"}, "lowest_mixture_of_other_formulas": [{"formula": "Ba5Fe4S11", "space_group": "Pmn2_1", "share_of_atoms": 0.556, "formation_energy_eV_per_atom": -1.563, "structure_is_from": "the Materials Project"}, {"formula": "BaS", "space_group": "Fm-3m", "share_of_atoms": 0.333, "formation_energy_eV_per_atom": -2.448, "structure_is_from": "the Materials Project"}, {"formula": "BaS3", "space_group": "P-42_1m", "share_of_atoms": 0.111, "formation_energy_eV_per_atom": -1.321, "structure_is_from": "the Materials Project"}], "energy_above_that_mixture_meV_per_atom": 16}, "measured": ["Measured: volume 27.94 Å³/atom (diffraction)."], "structure": {"cell": {"a": 11.798, "b": 9.639, "c": 8.462}, "sites": [["Ba", "4c", 0.0205, 0.25, 0.0981], ["Ba", "8d", 0.1797, 0.0177, 0.5838], ["Fe", "4c", 0.4056, 0.25, 0.8082], ["S", "4c", 0.2229, 0.25, 0.8599], ["S", "4c", 0.2597, 0.25, 0.3216], ["S", "4c", 0.5019, 0.25, 0.0272], ["S", "8d", 0.0538, 0.5543, 0.1907]], "relaxed_in": "r²SCAN+rVV10", "before_relaxation": {"source": "a calculated one from the Materials Project", "space_group": "Pnma", "cell": {"a": 12.064, "b": 9.61, "c": 8.546}, "sites": [["Ba", "4c", 0.0165, 0.25, 0.0952], ["Ba", "8d", 0.1779, 0.019, 0.5885], ["Fe", "4c", 0.4, 0.25, 0.8125], ["S", "4c", 0.2217, 0.25, 0.8664], ["S", "4c", 0.2627, 0.25, 0.3292], ["S", "4c", 0.4966, 0.25, 0.0264], ["S", "8d", 0.0609, 0.5551, 0.1941]]}}, "notes_on_the_results": {"notes": ["Through its 8 S, Ba1 shares faces with 6 Ba, edges with 6 Ba and 1 Fe, and corners with 4 Ba and 4 Fe. Through its 9 S, Ba2 shares faces with 8 Ba and 1 Fe, edges with 2 Ba and 2 Fe, and corners with 9 Ba. Through its 4 S, Fe shares faces with 2 Ba, edges with 5 Ba, and corners with 4 Ba.", "Learned potentials relaxed some other structures of this formula and put them higher, and DFT didn't calculate them, so one may still be lower. The nearest is in space group P-6, and is estimated to lie about 50 meV per atom higher.", "The relaxed crystal is itself among the listed phases, one from the Materials Project, and the Materials Project or the COD lists a sample in its space group.", "Its Fermi level lies about 0.5 eV below a gap of about 0.6 eV, with 4 holes between them for every 36 atoms."]}, "run_times": {"relaxation_and_ground_state": ["The learned potential PET-OMat, first guess at the structure, which DFT may not use (36 atoms): 12 s on 4 vCPUs (Intel Xeon).", "r²SCAN+rVV10 single point, 18 runs: from 14 s (36 atoms, 54 k-points, light settings) to 2.5 min (144 atoms, 16 k-points, spin-polarised, light settings) on 16 vCPUs (AMD EPYC), summing to 15 min.", "r²SCAN+rVV10 relaxation, 3 runs: from 34 s (36 atoms, 54 k-points, 6 steps) to 95 s (72 atoms, 24 k-points, spin-polarised, 5 steps) on 16 vCPUs (AMD EPYC), summing to 3.5 min.", "r²SCAN+rVV10 single point with band energies, 2 runs (36 atoms, 96 k-points, spin-polarised): 81 s (bands at 42 k-points) and 2.3 min (bands at 84 k-points) on 16 vCPUs (AMD EPYC).", "Together these used 5.9 vCPU-hours."]}}